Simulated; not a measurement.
{"formula": "Ti6TaIr5", "space_group": "Cmmm", "property": "relaxed structure and formation energy", "method": {"name": "r²SCAN", "program": "dft", "known_error": "On alloys and other crystals with few anions or none in our tests, it missed measured formation enthalpies by 0.05 eV per atom and volumes by 1.5% on average. Its competing phases and elements may have used any of our builds. Put on one zero, their energies agreed within 0.13 meV per atom in nine of ten, but about one magnetic run in fifty ended in another state."}, "notes": ["A learned potential took the relaxation's first steps, and DFT finished it. No distortion of lower symmetry was looked for, except any that an order of spins or orbitals brings, so the crystal may be unstable against one.", "The values with spin–orbit coupling rest on a further run, with no atom moved. All the others leave it out.", "The hull is built from a list of measured and predicted phases of these elements, in the same method. Most of those were relaxed by a learned potential and then loosely by DFT, which in a few left the potential's cell as it was.", "In our tests the cohesive energies of 22 transition metals missed by 0.4 eV per atom on average, and a compound carries its elements' errors in proportion.", "The states at the Fermi level are averaged over about 0.1 eV.", "A label such as Ti1 counts that element's sites, in the structure's order.", "The formation energy is relative to ω-Ti (lower in r²SCAN than its usual form), bcc Ta and fcc Ir.", "Our list of phases has no other structure of this formula, so none was compared."], "values": {"formation_energy_eV_per_atom": -0.826, "energy_above_hull_meV_per_atom": 26, "cohesive_energy_eV_per_atom": 6.8, "band_gap_eV": 0.0, "states_at_fermi_level_per_eV_per_atom": 0.47, "unenhanced_sommerfeld_coefficient_mJ_per_K2_per_mol_of_atoms": 1.12, "density_g_per_cm3": 13.09, "volume_Å3_per_atom": 15.1, "magnetic_order": "none", "formation_energy_with_spin_orbit_eV_per_atom": -0.823, "band_gap_with_spin_orbit_eV": 0.0, "states_at_fermi_level_with_spin_orbit_per_eV_per_atom": 0.47, "dimensions_of_bonding": 3, "is_polar": false, "nearest_neighbours_Å": {"Ti–Ir": 2.66, "Ti–Ta": 2.69}, "neighbours": {"Ti1": "2 Ta at 2.70 Å, 6 Ir (4 at 2.70 and 2 at 2.72 Å) and 6 Ti (4 at 3.06, 1 at 3.22 and 1 at 3.23 Å)", "Ti2": "7 Ir at 2.66 to 2.71 Å, 1 Ta at 2.69 Å and 6 Ti at 3.05 to 3.26 Å", "Ta": "8 Ti (4 at 2.69 and 4 at 2.70 Å) and 6 Ir (4 at 3.08 and 2 at 3.23 Å)", "Ir1": "8 Ti (4 at 2.70 and 4 at 2.71 Å), 4 Ir at 3.06 Å and 2 Ta at 3.23 Å", "Ir2": "8 Ti (2 at 2.66, 4 at 2.69 and 2 at 2.72 Å), 2 Ir at 3.01 Å and 2 Ta at 3.08 Å", "Ir3": "8 Ti (4 at 2.70 and 4 at 2.71 Å) and 4 Ir (2 at 3.05 and 2 at 3.06 Å)"}, "lowest_mixture_of_other_formulas": [{"formula": "TiIr", "space_group": "Cmmm", "share_of_atoms": 0.556, "formation_energy_eV_per_atom": -0.957, "structure_is_from": "OQMD"}, {"formula": "Ti2Ir", "space_group": "I4/mmm", "share_of_atoms": 0.333, "formation_energy_eV_per_atom": -0.781, "structure_is_by_analogy": true}, {"formula": "Ta3Ir", "space_group": "Pm-3n", "share_of_atoms": 0.111, "formation_energy_eV_per_atom": -0.542, "structure_is_by_analogy": true}], "energy_above_that_mixture_meV_per_atom": 26}, "structure": {"cell": {"a": 4.326, "b": 12.977, "c": 6.457}, "sites": [["Ti", "4k", 0, 0, 0.2495], ["Ti", "8n", 0, 0.3328, 0.2475], ["Ta", "2b", 0.5, 0, 0], ["Ir", "2c", 0.5, 0, 0.5], ["Ir", "4i", 0, 0.1693, 0], ["Ir", "4j", 0, 0.1669, 0.5]], "relaxed_in": "r²SCAN", "before_relaxation": {"source": "a calculated one from the Alexandria database", "space_group": "Cmmm", "cell": {"a": 4.359, "b": 13.065, "c": 6.455}, "sites": [["Ti", "4k", 0, 0, 0.2498], ["Ti", "8n", 0, 0.3331, 0.2479], ["Ta", "2b", 0.5, 0, 0], ["Ir", "2c", 0.5, 0, 0.5], ["Ir", "4i", 0, 0.169, 0], ["Ir", "4j", 0, 0.1669, 0.5]]}}, "notes_on_the_results": {"notes": ["The relaxed crystal is itself among the listed phases, one from Alexandria.", "No lower state came from starting with parallel or opposed spins. The first, coarse run had moments, which died in the relaxation."]}, "run_times": {"relaxation_and_ground_state": ["The learned potential PET-MAD, first guess at the structure, which DFT may not use (12 atoms): 16 s on 4 vCPUs (AMD EPYC).", "r²SCAN single point, 9 runs (12 atoms): from 14 s (192 k-points, light settings) to 41 s (192 k-points, spin-polarised, light settings) on 4 vCPUs (AMD EPYC), summing to 4.3 min.", "r²SCAN single point, 2 runs (24 atoms, 96 k-points, spin-polarised, light settings): 20 to 24 s each on 16 vCPUs (AMD EPYC).", "r²SCAN relaxation, 3 runs (12 atoms): from 19 s (480 k-points, 6 steps) to 34 s (192 k-points, spin-polarised, 8 steps) on 16 vCPUs (AMD EPYC), summing to 79 s.", "r²SCAN single point with band energies (12 atoms, 240 k-points, bands at 214 k-points): 13 s on 16 vCPUs (AMD EPYC).", "r²SCAN single point with density of states (12 atoms, 144 k-points, 1,152-point k-mesh for the density of states): 11 s on 16 vCPUs (AMD EPYC).", "r²SCAN+SOC single point with density of states (12 atoms, 144 k-points, 1,152-point k-mesh for the density of states): 48 s on 16 vCPUs (AMD EPYC).", "Together these used 70 vCPU-minutes."]}}